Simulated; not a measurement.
{"material": "TiAl(101) on ZrO₂(001) (baddeleyite structure)", "family": "metal films on oxides and halides", "design": {"metal": "TiAl(101)", "substrate": "ZrO2(001)"}, "interface": "TiAl(101) on ZrO₂(001) (baddeleyite structure)", "metal_structure": "L1₀", "model": "A clean film on a clean face, at 0 K. It is strained to a common cell with at least six of its atoms to a layer, and never to a smaller one or a multiple of that, even where the two lattices match, so it usually meets the face at many different sites. The work of adhesion is the work to part them, or twice the metal's surface energy if that is less. The contact angle follows from it by the Young–Dupré equation.", "method": "r²SCAN+rVV10 with PAW at 450 eV, in the DFT code. The learned potential PET-MAD searched for the face's reconstruction and the film's placing, and DFT relaxed the lowest that it found, with the ceramic's lower half held and the film's outer layers rigid. There is no dipole correction. Each material's crystal and surface energy, and an insulator's band edges, were calculated once beforehand, and aren't among this design's timed runs.", "check_against_measurements": {"summary": "The work of adhesion was compared with published wetting, mostly read at second hand (Harding 1970, Ogino 1973, Li 1992, Gladkikh 2015, and others). Nearly all is of liquid drops, whose works were divided by 0.78, the median ratio of the liquids' measured tensions to the calculated surface energies. On 46 pairs, changes were 0.73 J/m² off, against 0.84 for predicting none, but changes of substrate alone were no better than predicting none, and Fe, Co and Ni on silica came out about 1 J/m² too low. So the least change is supported only for a change of metal. A single contact angle, fitted to all pairs, does better, at 0.60. Pairs that reacted in the laboratory were left out, though some are allowed here, such as Ti on MgO. The angle was not scored, and the height and the barrier are unchecked. Three pairs that were found later, on Y₂O₃ and BaTiO₃, were missed by 0.4 to 0.6 J/m², and leave those figures nearly as they are. Only 16 of the listed crystals were compared, so the rest are unchecked, as are films of Sb, Bi and compounds.", "properties": {"work of adhesion": {"bar": "missed, with an error in a change of 0.73 J/m² where at most 0.45 was allowed, and 73% of signs right where 80% were needed", "least_change_taken_as_resolved": "0.8 J/m²"}}, "failed": {"a work of adhesion's change between two substrates": "an error in a change of 0.68 J/m², against a bar of 0.45 and 0.60 for predicting no change"}}, "known_limit": "The work to part is the strained film's, while the metal's surface energy is the unstrained one. The contact angle, the cap on the work of adhesion and any interface energy therefore mix the two, and may be biased where the strain changes the film's area by over 5%, as it does in this cell. The size of that bias wasn't calculated.", "warnings": ["A barrier below about 1 eV may be no barrier at all, since r²SCAN's Fermi level stops near its own conduction edge, which lies up to 0.8 eV below HSE06's.", "The film is perfectly ordered, and none of its elements is let gather at a face. Its contact angle is only formal."], "work_of_adhesion_J_per_m2": 2.05, "work_to_part_J_per_m2": 2.05, "work_to_part_before_sides_relax_J_per_m2": 3.59, "work_to_part_by_PET_MAD_J_per_m2": 1.82, "given_back_as_sides_relax_J_per_m2": {"film": 0.26, "ceramic": 1.28}, "contact_angle_degrees": 90, "metal_surface_energy_J_per_m2": 2.05, "ceramic_surface_energy_mean_of_both_faces_J_per_m2": 1.85, "first_layer_above_highest_ceramic_atom_angstrom": 1.36, "first_layer_to_nearest_ceramic_atom": {"Al–O": {"least_angstrom": 1.88, "mean_angstrom": 2.57, "film_atoms": 7, "film_atoms_near_the_least": 2, "near_means_within_angstrom": 0.35}, "Al–Zr": {"least_angstrom": 2.8, "mean_angstrom": 3.1, "film_atoms": 7, "film_atoms_near_the_least": 4, "near_means_within_angstrom": 0.35}, "Ti–O": {"least_angstrom": 1.92, "mean_angstrom": 2.08, "film_atoms": 7, "film_atoms_near_the_least": 7, "near_means_within_angstrom": 0.35}, "Ti–Zr": {"least_angstrom": 2.85, "mean_angstrom": 3.03, "film_atoms": 7, "film_atoms_near_the_least": 7, "near_means_within_angstrom": 0.35}}, "in_the_top_angstrom_of_a_cell_of_the_bare_face": "2 O and 1 Zr", "area_angstrom2": 107.4, "film_principal_strains": [0.0607, 0.0448], "angle_as_laid_between_film_shortest_in_plane_bond_and_face_shortest_repeat_degrees": 0.0, "k_mesh": [5, 2, 1], "electron_barrier_with_HSE06_edges_eV": 0.93, "ceramic_HSE06_gap_on_its_mesh_eV": 5.23, "barrier_range_over_the_middle_atoms_eV": 0.52, "barrier_definition": "The bulk's HSE06 conduction edge, lined up on the electrostatic potential at the slab's middle atoms, less the slab's r²SCAN+rVV10 Fermi level. The range is the span of those atoms' line-ups. That span is between single sites of a thin, relaxed slab, and isn't the mean's error. In 173 test designs the innermost atoms alone moved the mean by at most about 0.25 eV.", "bulk_HSE06_and_r2SCAN_edges_seconds_on_16_CPUs": 103, "crystals": ["ZrO₂ is indexed in P21/c, with a = 5.131 Å, b = 5.232 Å, c = 5.290 Å, β = 99.2°, as DFT relaxed it.", "TiAl is indexed in P4/mmm, with a = 2.806 Å, c = 4.057 Å, as DFT relaxed it. It started from the Materials Project's entry mp-1953, which PET-MAD relaxed first."], "structure_relaxed_by_PET_MAD": {"cell_angstrom": [[0.0, 5.232, 0.0], [-20.523, 0.0, 0.0], [0.0, 0.0, 29.457]], "elements": ["O", "O", "O", "O", "O", "O", "O", "O", "Zr", "Zr", "Zr", "Zr", "Zr", "Zr", "Zr", "Zr", "O", "O", "O", "O", "O", "O", "O", "O", "O", "O", "O", "O", "O", "O", "O", "O", "Zr", "Zr", "Zr", "Zr", "Zr", "Zr", "Zr", "Zr", "O", "O", "O", "O", "O", "O", "O", "O", "O", "O", "O", "O", "O", "O", "O", "O", "Zr", "Zr", "Zr", "Zr", "Zr", "Zr", "Zr", "Zr", "O", "O", "O", "O", "O", "O", "O", "O", "O", "O", "O", "O", "O", "O", "O", "O", "Zr", "Zr", "Zr", "Zr", "Zr", "Zr", "Zr", "Zr", "O", "O", "O", "O", "O", "O", "O", "O", "Ti", "Ti", "Ti", "Ti", "Ti", "Ti", "Ti", "Al", "Al", "Al", "Al", "Al", "Al", "Al", "Ti", "Ti", "Ti", "Ti", "Ti", "Ti", "Ti", "Al", "Al", "Al", "Al", "Al", "Al", "Al", "Ti", "Ti", "Ti", "Ti", "Ti", "Ti", "Ti", "Al", "Al", "Al", "Al", "Al", "Al", "Al", "Ti", "Ti", "Ti", "Ti", "Ti", "Ti", "Ti", "Al", "Al", "Al", "Al", "Al", "Al", "Al"], "positions_angstrom": [[-13.89, 1.522, 5.5], [-8.759, 1.522, 5.5], [-3.629, 1.522, 5.5], [-19.021, 1.522, 5.5], [-11.561, 4.196, 5.853], [-6.431, 4.196, 5.853], [-1.3, 4.196, 5.853], [-16.692, 4.196, 5.853], [-15.112, 0.241, 6.418], [-9.981, 0.241, 6.418], [-4.851, 0.241, 6.418], [-20.243, 0.241, 6.418], [-12.736, 2.786, 6.655], [-7.605, 2.786, 6.655], [-2.474, 2.786, 6.655], [-17.866, 2.786, 6.655], [-11.226, 1.551, 7.164], [-6.096, 1.551, 7.164], [-0.965, 1.551, 7.164], [-16.357, 1.551, 7.164], [-14.319, 3.913, 7.59], [-9.188, 3.913, 7.59], [-4.058, 3.913, 7.59], [-19.45, 3.913, 7.59], [-13.962, 1.223, 8.071], [-8.831, 1.223, 8.071], [-3.7, 1.223, 8.071], [-19.092, 1.223, 8.071], [-11.979, 3.55, 8.598], [-6.849, 3.55, 8.598], [-1.718, 3.55, 8.598], [-17.11, 3.55, 8.598], [-10.307, 2.394, 9.004], [-5.176, 2.394, 9.004], [-0.045, 2.394, 9.004], [-15.437, 2.394, 9.004], [-13.178, 4.996, 9.369], [-8.047, 4.996, 9.369], [-2.917, 4.996, 9.369], [-18.309, 4.996, 9.369], [-11.52, 0.945, 9.763], [-6.39, 0.945, 9.763], [-1.259, 0.945, 9.763], [-16.651, 0.945, 9.763], [-14.768, 3.881, 10.402], [-9.638, 3.881, 10.402], [-4.507, 3.881, 10.402], [-19.899, 3.881, 10.402], [-14.296, 1.326, 10.71], [-9.164, 1.342, 10.701], [-4.051, 1.34, 10.688], [-19.442, 1.325, 10.689], [-12.378, 4.233, 11.253], [-7.26, 4.264, 11.287], [-2.127, 4.246, 11.26], [-17.518, 4.234, 11.242], [-10.723, 0.208, 11.635], [-5.617, 0.237, 11.649], [-0.484, 0.207, 11.62], [-15.85, 0.175, 11.623], [-13.616, 2.831, 12.034], [-8.498, 2.843, 12.068], [-3.391, 2.854, 12.025], [-18.742, 2.812, 11.992], [-12.014, 1.577, 12.517], [-6.871, 1.621, 12.575], [-1.783, 1.576, 12.478], [-17.13, 1.581, 12.399], [-15.17, 3.879, 13.026], [-10.033, 3.945, 13.089], [-4.884, 4.0, 13.088], [-20.301, 3.905, 12.995], [-14.76, 1.19, 13.347], [-9.602, 1.302, 13.268], [-4.477, 1.338, 13.255], [-19.894, 1.22, 13.318], [-12.705, 3.718, 13.872], [-7.589, 3.711, 13.961], [-2.475, 3.669, 13.91], [-17.82, 3.653, 13.848], [-11.194, 2.409, 14.273], [-5.976, 2.484, 14.337], [-0.906, 2.437, 14.231], [-16.317, 2.314, 14.219], [-14.036, 4.94, 14.691], [-8.813, 5.143, 14.643], [-3.584, 5.234, 14.575], [-19.147, 4.934, 14.561], [-12.743, 1.282, 15.334], [-7.28, 1.216, 15.459], [-1.83, 0.97, 15.316], [-17.682, 1.059, 15.106], [-10.06, 1.506, 15.793], [-4.481, 1.734, 15.769], [-19.98, 3.031, 15.601], [-15.052, 3.148, 15.628], [-14.491, 6.732, 17.024], [-17.61, 6.144, 17.007], [-20.625, 6.583, 17.076], [-23.462, 6.515, 17.138], [-26.362, 6.146, 17.006], [-29.184, 6.405, 17.199], [-32.152, 6.294, 17.005], [-12.955, 3.911, 17.354], [-15.768, 4.047, 17.14], [-19.301, 3.879, 17.187], [-22.134, 3.863, 17.346], [-24.922, 3.765, 17.071], [-27.872, 3.769, 17.253], [-30.635, 3.797, 17.102], [-14.576, 2.892, 19.403], [-17.52, 2.954, 19.2], [-20.535, 2.852, 19.405], [-23.484, 2.82, 19.435], [-26.365, 2.752, 19.308], [-29.287, 2.802, 19.403], [-32.155, 2.795, 19.357], [-13.144, 5.535, 19.385], [-16.041, 5.576, 19.361], [-19.055, 5.532, 19.368], [-21.98, 5.513, 19.386], [-24.898, 5.421, 19.334], [-27.789, 5.425, 19.388], [-30.734, 5.426, 19.344], [-14.623, 4.522, 21.649], [-17.555, 4.522, 21.649], [-20.486, 4.522, 21.649], [-23.418, 4.522, 21.649], [-26.35, 4.522, 21.649], [-29.282, 4.522, 21.649], [-32.214, 4.522, 21.649], [-13.157, 7.138, 21.649], [-16.089, 7.138, 21.649], [-19.02, 7.138, 21.649], [-21.952, 7.138, 21.649], [-24.884, 7.138, 21.649], [-27.816, 7.138, 21.649], [-30.748, 7.138, 21.649], [-14.623, 6.216, 23.957], [-17.555, 6.216, 23.957], [-20.486, 6.216, 23.957], [-23.418, 6.216, 23.957], [-26.35, 6.216, 23.957], [-29.282, 6.216, 23.957], [-32.214, 6.216, 23.957], [-13.157, 3.599, 23.957], [-16.089, 3.599, 23.957], [-19.02, 3.599, 23.957], [-21.952, 3.599, 23.957], [-24.884, 3.599, 23.957], [-27.816, 3.599, 23.957], [-30.748, 3.599, 23.957]]}, "structure_relaxed_by_DFT": {"cell_angstrom": [[0.0, 5.232, 0.0], [-20.523, 0.0, 0.0], [0.0, 0.0, 29.457]], "elements": ["O", "O", "O", "O", "O", "O", "O", "O", "Zr", "Zr", "Zr", "Zr", "Zr", "Zr", "Zr", "Zr", "O", "O", "O", "O", "O", "O", "O", "O", "O", "O", "O", "O", "O", "O", "O", "O", "Zr", "Zr", "Zr", "Zr", "Zr", "Zr", "Zr", "Zr", "O", "O", "O", "O", "O", "O", "O", "O", "O", "O", "O", "O", "O", "O", "O", "O", "Zr", "Zr", "Zr", "Zr", "Zr", "Zr", "Zr", "Zr", "O", "O", "O", "O", "O", "O", "O", "O", "O", "O", "O", "O", "O", "O", "O", "O", "Zr", "Zr", "Zr", "Zr", "Zr", "Zr", "Zr", "Zr", "O", "O", "O", "O", "O", "O", "O", "O", "Ti", "Ti", "Ti", "Ti", "Ti", "Ti", "Ti", "Al", "Al", "Al", "Al", "Al", "Al", "Al", "Ti", "Ti", "Ti", "Ti", "Ti", "Ti", "Ti", "Al", "Al", "Al", "Al", "Al", "Al", "Al", "Ti", "Ti", "Ti", "Ti", "Ti", "Ti", "Ti", "Al", "Al", "Al", "Al", "Al", "Al", "Al", "Ti", "Ti", "Ti", "Ti", "Ti", "Ti", "Ti", "Al", "Al", "Al", "Al", "Al", "Al", "Al"], "positions_angstrom": [[-13.89, 1.522, 5.5], [-8.759, 1.522, 5.5], [-3.629, 1.522, 5.5], [-19.021, 1.522, 5.5], [-11.561, 4.196, 5.853], [-6.431, 4.196, 5.853], [-1.3, 4.196, 5.853], [-16.692, 4.196, 5.853], [-15.112, 0.241, 6.418], [-9.981, 0.241, 6.418], [-4.851, 0.241, 6.418], [-20.243, 0.241, 6.418], [-12.736, 2.786, 6.655], [-7.605, 2.786, 6.655], [-2.474, 2.786, 6.655], [-17.866, 2.786, 6.655], [-11.226, 1.551, 7.164], [-6.096, 1.551, 7.164], [-0.965, 1.551, 7.164], [-16.357, 1.551, 7.164], [-14.319, 3.913, 7.59], [-9.188, 3.913, 7.59], [-4.058, 3.913, 7.59], [-19.45, 3.913, 7.59], [-13.962, 1.223, 8.071], [-8.831, 1.223, 8.071], [-3.7, 1.223, 8.071], [-19.092, 1.223, 8.071], [-11.979, 3.55, 8.598], [-6.849, 3.55, 8.598], [-1.718, 3.55, 8.598], [-17.11, 3.55, 8.598], [-10.307, 2.394, 9.004], [-5.176, 2.394, 9.004], [-0.045, 2.394, 9.004], [-15.437, 2.394, 9.004], [-13.178, 4.996, 9.369], [-8.047, 4.996, 9.369], [-2.917, 4.996, 9.369], [-18.309, 4.996, 9.369], [-11.52, 0.945, 9.763], [-6.39, 0.945, 9.763], [-1.259, 0.945, 9.763], [-16.651, 0.945, 9.763], [-14.768, 3.881, 10.402], [-9.638, 3.881, 10.402], [-4.507, 3.881, 10.402], [-19.899, 3.881, 10.402], [-14.302, 1.332, 10.69], [-9.169, 1.342, 10.666], [-4.051, 1.338, 10.653], [-19.444, 1.328, 10.672], [-12.374, 4.23, 11.225], [-7.252, 4.262, 11.248], [-2.125, 4.256, 11.226], [-17.514, 4.223, 11.212], [-10.726, 0.217, 11.646], [-5.607, 0.23, 11.651], [-0.49, 0.224, 11.646], [-15.858, 0.18, 11.64], [-13.607, 2.833, 12.055], [-8.48, 2.839, 12.066], [-3.374, 2.848, 12.025], [-18.739, 2.807, 12.018], [-12.017, 1.564, 12.518], [-6.866, 1.606, 12.54], [-1.773, 1.596, 12.463], [-17.143, 1.563, 12.409], [-15.142, 3.913, 13.007], [-10.023, 3.964, 13.059], [-4.896, 3.988, 13.052], [-20.31, 3.925, 12.996], [-14.767, 1.23, 13.331], [-9.582, 1.329, 13.235], [-4.466, 1.332, 13.225], [-19.912, 1.25, 13.309], [-12.66, 3.742, 13.845], [-7.578, 3.712, 13.903], [-2.487, 3.681, 13.831], [-17.787, 3.675, 13.805], [-11.126, 2.439, 14.283], [-5.964, 2.491, 14.31], [-0.923, 2.481, 14.28], [-16.305, 2.311, 14.275], [-13.988, 4.987, 14.644], [-8.822, 5.111, 14.628], [-3.608, 5.197, 14.578], [-19.116, 4.943, 14.531], [-12.756, 1.33, 15.316], [-7.316, 1.278, 15.419], [-1.879, 0.963, 15.244], [-17.759, 1.115, 15.073], [-10.158, 1.29, 15.727], [-4.554, 1.728, 15.73], [-19.884, 3.003, 15.599], [-15.021, 3.287, 15.591], [-14.604, 6.772, 16.974], [-17.502, 6.218, 16.97], [-20.558, 6.667, 17.04], [-23.455, 6.664, 17.047], [-26.422, 6.077, 16.925], [-29.213, 6.465, 17.13], [-32.238, 6.303, 16.979], [-13.03, 3.937, 17.327], [-15.88, 4.012, 17.098], [-19.263, 3.938, 17.143], [-22.171, 3.915, 17.251], [-24.913, 3.845, 17.085], [-27.983, 3.842, 17.256], [-30.7, 3.824, 17.063], [-14.621, 2.891, 19.356], [-17.568, 2.98, 19.163], [-20.554, 2.903, 19.339], [-23.502, 2.844, 19.416], [-26.396, 2.806, 19.242], [-29.326, 2.819, 19.388], [-32.202, 2.809, 19.334], [-13.187, 5.557, 19.359], [-16.067, 5.556, 19.322], [-19.048, 5.563, 19.321], [-22.003, 5.552, 19.303], [-24.919, 5.48, 19.281], [-27.824, 5.481, 19.351], [-30.763, 5.462, 19.284], [-14.652, 4.54, 21.585], [-17.584, 4.54, 21.585], [-20.516, 4.54, 21.585], [-23.448, 4.54, 21.585], [-26.38, 4.54, 21.585], [-29.311, 4.54, 21.585], [-32.243, 4.54, 21.585], [-13.186, 7.156, 21.585], [-16.118, 7.156, 21.585], [-19.05, 7.156, 21.585], [-21.982, 7.156, 21.585], [-24.914, 7.156, 21.585], [-27.845, 7.156, 21.585], [-30.777, 7.156, 21.585], [-14.652, 6.233, 23.893], [-17.584, 6.233, 23.893], [-20.516, 6.233, 23.893], [-23.448, 6.233, 23.893], [-26.38, 6.233, 23.893], [-29.311, 6.233, 23.893], [-32.243, 6.233, 23.893], [-13.186, 3.617, 23.893], [-16.118, 3.617, 23.893], [-19.05, 3.617, 23.893], [-21.982, 3.617, 23.893], [-24.914, 3.617, 23.893], [-27.845, 3.617, 23.893], [-30.777, 3.617, 23.893]]}, "notes_on_the_results": {"warnings": ["Relaxed from where they part, the two sides would give 2.12 J/m². The work to part is less, since a side lies lower when it's relaxed as it was first made."]}, "run_times": ["search of a film's placings with PET-MAD (152 atoms): 152 s on 16 vCPUs (AMD EPYC).", "r²SCAN+rVV10 relaxation of a slab, 5 runs (56 to 152 atoms): 88 to 1,394 s each on 16 vCPUs (AMD EPYC, Intel Xeon).", "r²SCAN+rVV10 levels of a slab (152 atoms): 152 s on 16 vCPUs (AMD EPYC)."]}